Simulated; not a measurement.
{"formula": "Bi4Ge3O12", "space_group": "I-43d", "property": "an insulator's band gap by Slater's half-occupation idea, a semilocal stand-in for GW", "method": {"name": "the DFT-1/2 method, starting from the crystal as relaxed in r²SCAN", "program": "VASP 6.6.1; Quantum ESPRESSO 7.5 for the free atoms' tabulated potentials", "run_in": "PBEsol-1/2", "in_general": "Ferreira, Marques and Teles's method (2008) adds to PBEsol the change in an atom's potential on losing half an electron, cut off to give the widest gap. It is self-consistent, without spin–orbit coupling. Against Tran and Blaha's measured gaps (2017), ours average 0.3 eV too wide for 32 semiconductors (at worst 1.0), and too narrow for five wide-gap oxides (0.5), seven wide-gap halides (1.0), and copper(I) oxide and halides (0.9). Quantum ESPRESSO's atomic code gives that change in the potential, and VASP the levels. Our own scripts trim the change, add it to the PAW data, choose the shells and radii, and find the band edges.", "caveats": ["Its base functional and its rule for d shells were kept here partly because the alternatives overshot measured gaps further, and this crystal may have been among those compared."]}, "values": {"band_gap_in_PBEsol-1/2_in_eV": 5.29, "excess_of_the_least_direct_gap_over_the_band_gap_in_PBEsol-1/2_in_eV": 0.08}, "structure": {"cell": {"a": 10.543}, "sites": [["Bi", "16c", 0.0865, 0.0865, 0.0865], ["Ge", "12a", 0.375, 0, 0.25], ["O", "48e", 0.0383, 0.1238, 0.6804]], "relaxed_in": "r²SCAN", "starting_structure": "a measured one from the Crystallography Open Database"}, "notes_on_the_results": {"notes": ["Band gap in PBEsol-1/2, by VASP, on the structure that r²SCAN gave: 5.29 eV, indirect, from H to a point near k = (0.5, 0, 0). At their nearest, the two edges' k-points lie 0.30 Å⁻¹ apart. The least direct gap is 5.37 eV, at a point near k = (0.67, 0, 0). Here k is in the reciprocal axes of the conventional cell.", "In plain PBEsol, the valence top's projection on the atoms' orbitals is 73% O p and 17% Bi s. Bi 6s held at least a quarter of the top at a later stage, once another shell had been corrected. Half an electron was taken from each of O 2p and Bi 6s.", "The radii were scanned on a coarser k-mesh, where plain PBEsol gives a gap of 3.60 eV. Each shell was scanned with the other kept shells corrected. With O 2p's potential cut off at 1.19, 1.39 and 1.63 Å, the gap is 5.16, 5.35 and 5.14 eV, against 3.68 without it, so 1.38 Å was taken, at the peak of a curve through those. With Bi 6s's potential cut off at 0.98, 1.15 and 1.35 Å, the gap is 5.31, 5.35 and 5.30 eV, against 5.16 without it, so 1.14 Å was taken, at the peak of a curve through those.", "With the correction, the projection is 67% O p and 25% Bi s at the valence top, and 42% Bi p, 19% Ge s, 17% O s and 16% O p at the conduction bottom. Spin–orbit coupling, which is left out, would lower a bottom of Bi p and narrow the gap.", "Band gap in r²SCAN itself, by our DFT code in the ground state: 4.18 eV, indirect, from H to a point near k = (0.73, 0.07, 0)."]}, "run_times": {"this_calculation": ["VASP, PBEsol-1/2 ground state and band-edge search, with the coarser runs that choose the correction (38 atoms, 3×3×3 k-mesh): 49 min on 16 vCPUs (Intel Xeon)."]}}